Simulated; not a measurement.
{"formula": "Hf3N4", "space_group": "I-43d", "property": "point defect", "of": {"defect": "Ce on Hf's site"}, "method": {"name": "r²SCAN supercell at one k-point, searched from several starting structures in PBEsol, corrected for its size, and set against HSE06's band edges", "program": "VASP 6.6.1, with our DFT code for the band edges and the permittivity, and pydefect 0.10.1 for the correction", "known_error": "Levels of a 4f shell weren't checked against measurement, but in r²SCAN Eu's lay 1.1 and 2.9 eV nearer the valence band, in two crystals, than an empirical model of spectra puts them; formation energies were 0.5 eV off for Schottky and Frenkel pairs, nearly all in halides, and a like calculation of neutral oxygen vacancies was 0.8 eV off."}, "notes": ["Where Ce has a partly filled d or f shell, its levels are less sure, since r²SCAN misplaces such a shell. Spin–orbit coupling is left out, though it is strong in the f shell of Ce.", "The remaining notes are on the crystal's structure and ground state.", "The measured crystal that matches it was made under high pressure, and may be only metastable at normal pressure.", "A real form can lie above another if it is made at high pressure or temperature. DFT can also misrank two forms, as r²SCAN puts rutile above anatase, and hcp Co above bcc.", "The gap in r²SCAN is typically 20 to 30% too narrow, by our tests.", "With spin–orbit coupling a gap in r²SCAN is usually too narrow, so it needn't be nearer the real one than the gap without."], "caution": "Some of these results are doubtful; see the notes after them.", "values": {"host_band_gap_eV": 1.95, "stable_charges": [0], "transition_levels": [], "formation_energy_with_fermi_level_at_valence_band_top_eV": {"0": 2.24, "-1": 4.2, "-2": 7.11}, "formation_energy_with_fermi_level_in_mid_gap_eV": 2.24, "growth_for_these_energies": {"chemical_potentials_from_elements_at_0_K_eV": {"Ce": -4.83, "Hf": -4.17}, "in_equilibrium_with": ["solid Hf₄N₅ from Alexandria", "solid CeHf₃N₅ from our own calculations"]}}, "structure": {"cell": {"a": 6.708}, "sites": [["Hf", "12a", 0.375, 0, 0.25], ["N", "16c", 0.0649, 0.0649, 0.0649]], "relaxed_in": "r²SCAN", "starting_structure": "a measured one from the Crystallography Open Database"}, "ground_state": {"method": "r²SCAN", "program": "our DFT code", "energy_above_hull_meV_per_atom": 87, "magnetic_order": "none"}, "notes_on_the_results": {"notes": ["Charges from +2 to −2 were calculated, in a supercell of 56 atoms whose images lie 9.5 Å apart. There, at one mean-value k-point, away from Γ, VASP relaxed 16 defect structures with PBEsol, and then, with r²SCAN, the best at each charge that the defect held. A relaxation stops, often at its first step in the second functional, once it is predicted to gain under 4 meV more in the first or 8 meV in the second, and that gain is counted. One that runs out of steps may have up to 50 meV left. The size correction (after Kumagai and Oba) uses a static permittivity of 41.", "Aligned by the mean electrostatic potential, HSE06's valence-band top lies 0.41 eV below r²SCAN's, and its conduction-band bottom 0.18 eV above r²SCAN's, whose gap is 1.36 eV with the supercell's settings. These values leave out spin–orbit coupling, which narrows the ground state's gap by 0.11 eV. Unless it is said below, a deep level stays put while those edges move, so its depth changes by that edge's shift.", "The defect is neutral at every Fermi level, with no level in the gap. No negative state was found to be stable in the gap (though the crossing (0/−1) lies only 0.02 eV inside the conduction band).", "At a charge of 0, it has 8 N at 2.29 to 2.50 Å, where Hf had 8 N at 2.19 to 2.46 Å.", "By these energies the crystal can't form from N₂ at 1000 K and 1 bar (−1.03 eV for N), so the growth that needs the least of that gas is taken, whether or not it is the best.", "With the Fermi level at the valence-band top, the formation energy is 3.94 eV at a charge of +2 and 5.65 eV at +1. By these runs those charges are never stable, and in a larger cell the defect may not keep them.", "At a charge of −2, where it isn't stable, the last carriers may be the band's own, which only so small a cell holds near the defect. An electron that might trap itself beside it wasn't sought. Only the nearest neighbours are listed, so longer bonds may be left out.", "The remaining notes are on the crystal's structure and ground state.", "The crystal lies 87 meV per atom above another structure of this formula, one from OQMD in space group C2/m."]}, "run_times": {"this_property": ["Our DFT code, HSE06 single point with band energies (14 atoms, 5×5×5 k-mesh, bands at 1 k-point): 54 s on 16 vCPUs (AMD EPYC).", "Our DFT code, r²SCAN single point with band energies (14 atoms, 5×5×5 k-mesh, bands at 4 k-points): 10 s on 4 vCPUs (AMD EPYC).", "Our DFT code, r²SCAN DFPT Γ-point phonons, permittivity and Born charges with their ground state (14 atoms, 6×6×6 k-mesh, further k-points of its own for the field's response): 65 s on 16 vCPUs (AMD EPYC).", "pydefect, finite-size charge corrections, 18 runs: 2 to 3 s each on 4 vCPUs (AMD EPYC), summing to 44 s.", "Its runs, timed or not, include those on the perfect crystal, and any on an element, but not those behind its hull of competing phases."]}}